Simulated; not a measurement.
{"formula": "KZnInF6", "space_group": "P-31c", "property": "effective masses", "method": {"name": "r²SCAN without spin–orbit coupling or phonons, as the bare bands' conductivity masses, averaged over each edge's carriers at 300 K", "program": "The DFT code and BoltzTraP2 26.3.1", "known_error": "We have no test on bands as narrow as its holes', whose masses depend strongly on the functional, and whose real carriers often hop as small polarons, while in our tests the electrons' masses of 12 semiconductors were 8% off HSE06's."}, "notes": ["A carrier's mass is the harmonic mean over directions.", "The distance to the next band is the least at one k-point, among the states within 0.1 eV of the edge.", "A density-of-states mass gives the effective density of states at 300 K, and can lie under the conductivity mass where a band isn't parabolic.", "Values are capped at 50 mₑ. A heavier mass is only rough, and the interpolation's noise can make it far too light.", "Coordinates of k are in the reciprocal axes of the conventional cell.", "The remaining notes are on the crystal's structure and ground state.", "The gap of a halide in r²SCAN is typically 25 to 35% too narrow, by our tests."], "values": {"electron_mass_mₑ": 0.64, "electron_masses_by_direction_mₑ": {"in the ab plane": 0.59, "along c": 0.78}, "electron_density_of_states_mass_mₑ": 0.64, "effective_density_of_conduction_states_at_300_K_per_cm3": 1.3e+19, "conduction_bottom_at": "Γ", "distance_to_the_next_conduction_band_eV": 0.55, "hole_mass_mₑ": 31, "hole_masses_by_direction_mₑ": {"in the ab plane": 22, "along c": "over 50"}, "hole_density_of_states_mass_mₑ": 27, "effective_density_of_valence_states_at_300_K_per_cm3": 3.5e+21, "valence_top_at": "near k = (0.66, −0.33, 0.36)", "distance_to_the_next_valence_band_eV": 0.0}, "structure": {"cell": {"a": 5.505, "c": 11.248}, "sites": [["K", "2b", 0, 0, 0], ["Zn", "2c", "1/3", "2/3", 0.25], ["In", "2d", "2/3", "1/3", 0.25], ["F", "12i", 0.0064, 0.3781, 0.1505]], "relaxed_in": "r²SCAN", "starting_structure": "a calculated one from the Alexandria database"}, "ground_state": {"method": "r²SCAN", "program": "dft", "energy_above_hull_meV_per_atom": 24, "magnetic_order": "none"}, "notes_on_the_results": {"notes": ["Holes, whose edge lies at a point near k = (0.66, −0.33, 0.36): 22.1 mₑ in the ab plane and 140 along c, with a harmonic mean of 30.8. Their density-of-states mass, with all bands and valleys, is 26.8 mₑ. At the edge's own wavevector, the next band lies 0.02 eV lower. Among the states within 0.1 eV of the edge, that vertical distance falls to zero."]}, "run_times": {"this_property": ["r²SCAN single point with band energies, 2 runs (18 atoms, 32 k-points): 12 s (bands at 1 k-point) and 18 s (bands at 35 k-points) on 4 vCPUs (Intel Xeon).", "r²SCAN single point with band energies, 4 runs (18 atoms, 32 k-points): from 14 s (bands at 77 k-points) to 15 s (bands at 320 k-points) on 16 vCPUs, summing to 57 s.", "BoltzTraP2, band interpolation and Boltzmann transport (18 atoms, 6 bands, 135 irreducible k-points): 5 s on 4 vCPUs (AMD EPYC).", "Together these used 18 vCPU-minutes."]}}